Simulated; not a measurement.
{"formula": "BaAu2Se2", "space_group": "I4_1/amd", "property": "surface energy and band edges", "of": {"face": "(0 0 1)", "termination": "Se, with half a plane of Ba at 0.11 Å and 2 Au at 1.79 Å beneath it as cut"}, "method": {"name": "r²SCAN+rVV10 on a slab, with HSE06 for the band edges that are marked so", "program": "dft", "known_error": "In our tests on ten faces, ionisation energies were on average 0.4 eV off in HSE06 and 0.8 in r²SCAN, and up to 1.1 and 1.7 too low (MgO), and seven faces' affinities 0.3 and 0.4 eV off on average, and up to 0.9 and 1.2; the surface energy is untested."}, "notes": ["The band edges are the crystal's own, and leave out the face's states in the gap.", "The cut isn't flat, but goes round some atoms.", "The cut breaks 11.6 Ba–Se (3.25 to 3.28 Å) bonds per nm², for the two new faces together.", "The slab is bare and stoichiometric. A learned potential (PET-OMat) chose its cut and starting positions, from which r²SCAN+rVV10 relaxed it, with its middle held. A reconstruction may have been missed.", "The values leave out spin–orbit coupling.", "The remaining notes are on the crystal's structure and ground state.", "The gap in r²SCAN+rVV10 is typically 20 to 30% too narrow, by our tests."], "structure": {"origin_choice": 2, "cell": {"a": 6.562, "c": 13.436}, "sites": [["Ba", "4a", 0, 0.75, 0.125], ["Au", "8d", 0, 0, 0.5], ["Se", "8e", 0, 0.25, 0.1169]], "relaxed_in": "r²SCAN+rVV10", "starting_structure": "a calculated one, made by putting other elements into a structure from the Materials Project or the Crystallography Open Database and relaxing it with the learned potential PET-OMat", "slab": {"atoms": 60, "thickness_A": 20.2, "surface_cell": {"a": 9.28, "b": 9.28, "gamma": 90.0}}}, "values": {"surface_energy_J_per_m2": 0.64, "ionisation_energy_eV": 4.73, "electron_affinity_eV": 3.1, "ionisation_energy_hse06_eV": 5.16, "electron_affinity_hse06_eV": 2.93, "gap_at_face_eV": 1.46, "filled_surface_states_above_valence_top_eV": 0.17, "tensile_surface_stress_averaged_over_directions_N_per_m": 0.4, "outer_atoms_move_out_from_slab_middle_A": {"Se": -0.01}}, "ground_state": {"method": "r²SCAN+rVV10", "program": "dft", "energy_above_hull_meV_per_atom": 22, "magnetic_order": "none"}, "notes_on_the_results": {"notes": ["Another cut of this face gives 0.47 J/m²."]}, "run_times": {"this_property": ["The learned potential PET-OMat, first guess at the structure, which DFT may not use (10 atoms): 7 s on 4 vCPUs (AMD EPYC).", "The learned potential PET-OMat, screening and relaxations of candidate slabs, 3 runs (at most 128 atoms): from 59 s (1 face) to 5.6 min (12 faces) on 16 vCPUs, summing to 8.6 min.", "r²SCAN+rVV10 relaxation in a fixed cell, 8 runs (cell with vacuum): from 28 s (60 atoms, 4 k-points, 5 steps) to 4.8 min (100 atoms, 4 k-points, 7 steps) on 16 vCPUs, summing to 13 min.", "r²SCAN+rVV10 single point, 9 runs (cell with vacuum): from 22 s (40 atoms, 9 k-points) to 2.3 min (100 atoms, 4 k-points) on 16 vCPUs, summing to 6.7 min.", "r²SCAN+rVV10 single point, 7 runs: from 14 s (10 atoms, 54 k-points) to 67 s (40 atoms, 4 k-points, cell with vacuum) on 4 vCPUs (Intel Xeon), summing to 5.0 min.", "r²SCAN+rVV10 single point with band energies, 4 runs (cell with vacuum): from 89 s (30 atoms, 25 k-points, bands at 16 k-points) to 8.6 min (100 atoms, 4 k-points, bands at 14 k-points) on 16 vCPUs (Intel Xeon), summing to 15 min.", "r²SCAN+rVV10 single point with band energies (10 atoms, 32 k-points, bands at 1 k-point): 10 s on 4 vCPUs (Intel Xeon).", "HSE06 single point, 5 runs: from 8 s (10 atoms, 32 k-points) to 5.5 min (40 atoms, 4 k-points, cell with vacuum) on 16 vCPUs, summing to 9.9 min.", "Together these used 15 vCPU-hours.", "These runs were for 4 cuts of its faces together."]}}